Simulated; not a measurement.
{"formula": "Ba3CrN4", "space_group": "Pbca", "property": "relaxed structure and formation energy", "method": {"name": "r²SCAN", "program": "dft", "known_error": "On compounds other than oxides and halides in our tests, it missed measured formation enthalpies by 0.06 eV per atom and volumes by 1.6% on average. Its competing phases and elements may have used any of our builds. Put on one zero, their energies agreed within 0.13 meV per atom in nine of ten, but about one magnetic run in fifty ended in another state."}, "notes": ["A learned potential took the relaxation's first steps, and DFT finished it. No distortion of lower symmetry was looked for, except any that an order of spins or orbitals brings, so the crystal may be unstable against one.", "The hull is built from a list of measured and predicted phases of these elements, in the same method. Most of those were relaxed by a learned potential and then loosely by DFT, which in a few left the potential's cell as it was.", "In our tests the cohesive energies of 22 transition metals missed by 0.4 eV per atom on average, and a compound carries its elements' errors in proportion.", "A label such as Ba1 counts that element's sites, in the structure's order.", "The formation energy is relative to bcc Ba, antiferromagnetic bcc Cr and N₂ molecules.", "The gap in r²SCAN is typically 20 to 30% too narrow, by our tests."], "caution": "Some of these results are doubtful; see the notes after them.", "values": {"formation_energy_eV_per_atom": -1.035, "energy_above_hull_meV_per_atom": 0, "cohesive_energy_eV_per_atom": 4.63, "band_gap_eV": 1.66, "gap_is_direct": true, "least_direct_gap_eV": 1.66, "density_g_per_cm3": 5.43, "volume_Å3_per_atom": 19.88, "magnetic_order": "none", "dimensions_of_bonding": 3, "is_polar": false, "nearest_neighbours_Å": {"Cr–N": 1.72, "Ba–N": 2.63}, "neighbours": {"Ba1": "6 N at 2.63 to 3.13 Å", "Ba2": "7 N (6 at 2.70 to 3.05 and 1 at 3.56 Å) and 2 Cr at 3.39 and 3.40 Å [1 more N at 3.80 Å]", "Ba3": "8 N at 2.71 to 3.50 Å and 2 Cr at 3.40 and 3.47 Å", "Cr": "4 N (1 at 1.72, 1 at 1.74 and 2 at 1.75 Å) [CrN₄ tetrahedron]", "N1": "1 Cr at 1.75 Å and 5 Ba at 2.63 to 3.38 Å", "N2 and N3": "1 Cr at 1.72 to 1.74 Å and 5 Ba (4 at 2.69 to 3.05 and 1 at 3.47 to 3.50 Å)", "N4": "1 Cr at 1.75 Å and 6 Ba at 2.71 to 3.56 Å"}, "shortest_distances_of_other_pairs_Å": {"Ba–Ba": 3.7}, "lowest_mixture_of_other_formulas": [{"formula": "Ba2CrN3", "space_group": "P-1", "share_of_atoms": 0.562, "formation_energy_eV_per_atom": -1.045, "structure_is_by_analogy": true}, {"formula": "Ba5CrN5", "space_group": "C2/m", "share_of_atoms": 0.344, "formation_energy_eV_per_atom": -0.93, "structure_is_from": "the Materials Project"}, {"formula": "BaN2", "space_group": "C2/c", "share_of_atoms": 0.094, "formation_energy_eV_per_atom": -0.68, "structure_is_from": "the Materials Project"}], "energy_above_that_mixture_meV_per_atom": -64}, "structure": {"cell": {"a": 10.211, "b": 11.785, "c": 10.571}, "sites": [["Ba", "8c", 0.0321, 0.1065, 0.128], ["Ba", "8c", 0.1217, 0.6446, 0.0283], ["Ba", "8c", 0.1983, 0.1182, 0.7265], ["Cr", "8c", 0.2007, 0.113, 0.405], ["N", "8c", 0.0812, 0.0182, 0.3517], ["N", "8c", 0.1279, 0.2179, 0.4942], ["N", "8c", 0.1919, 0.5398, 0.5036], ["N", "8c", 0.2132, 0.6702, 0.2773]], "relaxed_in": "r²SCAN", "before_relaxation": {"source": "a guess, made by putting other elements into another crystal's structure, and relaxing or resizing it with learned potentials", "space_group": "Pbca", "cell": {"a": 10.269, "b": 11.945, "c": 10.602}, "sites": [["Ba", "8c", 0.0319, 0.1058, 0.1276], ["Ba", "8c", 0.1186, 0.6406, 0.0271], ["Ba", "8c", 0.2079, 0.1214, 0.7229], ["Cr", "8c", 0.2014, 0.114, 0.4057], ["N", "8c", 0.0813, 0.0212, 0.3538], ["N", "8c", 0.1294, 0.2171, 0.4977], ["N", "8c", 0.1919, 0.5413, 0.5051], ["N", "8c", 0.212, 0.6701, 0.2778]]}}, "notes_on_the_results": {"notes": ["Through its 6 N, Ba1 shares faces with 3 Ba, edges with 5 Ba and 2 Cr, and corners with 7 Ba (Ba–N–Ba 128 to 158°) and 2 Cr. Through its 7 N, Ba2 shares faces with 3 Ba, edges with 5 Ba and 3 Cr, and corners with 10 Ba and 1 Cr. Through its 8 N, Ba3 shares faces with 4 Ba and 1 Cr, edges with 4 Ba and 2 Cr, and corners with 13 Ba and 1 Cr. Through its 4 N, Cr shares a face with 1 Ba, edges with 7 Ba, and corners with 4 Ba.", "Learned potentials relaxed some other structures of this formula and put them higher, and DFT didn't calculate them, so one may still be lower. The nearest is in space group Pnma, and is estimated to lie about 25 meV per atom higher.", "The relaxed crystal is itself among the listed phases, one built by analogy with a form of Sr₃CrN₄.", "No moments survive from a start with parallel spins.", "The band gap is direct, at Γ. The valence bands are as high at a point near k = (0.22, 0, 0), to within 0.01 eV. Here k is in the reciprocal axes of the conventional cell."]}, "run_times": {"relaxation_and_ground_state": ["The learned potential PET-OMat, first guess at the structure, which DFT may not use (64 atoms): 13 s on 4 vCPUs (AMD EPYC).", "r²SCAN single point, 2 runs (64 atoms): 42 s (8 k-points, spin-polarised) and 53 s (36 k-points) on 16 vCPUs (Intel Xeon).", "r²SCAN relaxation (64 atoms, 8 k-points, 5 steps): 30 s on 16 vCPUs (Intel Xeon).", "r²SCAN single point with band energies, 2 runs (64 atoms, 8 k-points): 45 s (bands at 11 k-points) and 72 s (bands at 47 k-points) on 16 vCPUs (Intel Xeon).", "Together these used 65 vCPU-minutes."]}}